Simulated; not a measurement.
{"title": "H₂O adding across the Si–N back bond (to *NH) of (*N)₂(*NH)SiBr, on β-Si₃N₄(0001) with 6.0 NH₂ and 6.0 NH per nm²", "sort": "addition across a back bond", "process": "chemical etching, by neutral molecules or atoms in a vacuum, with no ions, light or solvent", "equation": "(*N)₂(*NH)SiBr + H₂O(g) → (*N)₂SiBr(OH)···*NH₂", "notation": "A star marks an atom that is bound to the rest of the solid, a dot a dangling bond, and (g) one molecule or atom in the gas.", "surface": "β-Si₃N₄(0001) with 6.0 NH₂ and 6.0 NH per nm². On the reacting Si atom, Br took the place of NH₂.", "molecules": ["H₂O, water"], "series": [{"series": "A molecule breaks one of a surface atom's bonds (the proton's relay: none; the surface: β-Si₃N₄(0001) with 6.0 NH₂ and 6.0 NH per nm²; the site: 1; the bond: to *NH (a back bond); the atom's end groups: Br; the atom's bonds to the solid: 3)", "what_changes": "the etchant", "here": "H₂O"}, {"series": "A molecule breaks one of a surface atom's bonds (the etchant: H₂O; the proton's relay: none; the surface: β-Si₃N₄(0001) with 6.0 NH₂ and 6.0 NH per nm²; the site: 1; the bond: to *NH (a back bond); the atom's bonds to the solid: 3)", "what_changes": "the atom's end groups", "here": "Br"}, {"series": "A molecule breaks one of a surface atom's bonds (the etchant: H₂O; the proton's relay: none; the atom's end groups: Br; the atom's bonds to the solid: 3; the kind of bond: one to the solid)", "what_changes": "the surface and its site", "here": "β-Si₃N₄(0001) with 6.0 NH₂ and 6.0 NH per nm²; site 1; (*N)₂(*NH)SiBr; bond to *NH (a back bond)"}], "method": {"slab": "The slab was cut from the bulk crystal, with five atomic planes. Its lowest layers are held at the bulk's places, and their cut bonds are capped with H. Its top was annealed with the learned potential PET-MAD-S 1.6, and r²SCAN+rVV10 then chose among several forms. For this record DFT relaxed all but the 60 held atoms of the slab's 157 (Si₄₅N₆₈H₄₃Br), in a periodic cell of 13.16 by 13.16 Å at 120° (1.50 nm²) that is 25 Å high. The cell's sides and the held atoms' places were set beforehand, with our DFT code, another plane-wave PAW code.", "dft": "Plane-wave PAW DFT in VASP 6.6.1, with a cutoff of 500 eV, the Γ point alone, Gaussian smearing of 0.01 eV and a dipole correction. Each gas is one molecule in a box, at the same cutoff. The PAW datasets are VASP's Br_GW, H_GW, N_GW_new, O_GW_new and Si, whose projectors are applied in real space on slabs. Structures were converged on r²SCAN+rVV10's own forces, to 0.03 eV/Å unless a doubt says otherwise, by our optimiser, in which a learned potential only chooses the next point. Each energy is then a single point from a fresh start, with its total moment held at a whole number. Where a closed shell on a slab had orbitals that polarise easily, or a narrow gap, a start with opposed moments was tried too, and a triplet if that won, if the gap was narrow or, in r²SCAN+rVV10, if one atom had filled and empty levels close together. A molecule with a small gap was tried at other total moments. Other methods began from r²SCAN+rVV10's moments, and on a slab kept an open shell's total. The lowest state is given, and that search can miss a lower one. The values in HSE06-D3(BJ), rev-vdW-DF2 and RPBE are such single points on r²SCAN+rVV10's structures, and not those methods' own minima or saddles. RPBE has no dispersion term, so can put a state that dispersion binds, as it does a large adsorbed molecule, far too high. Short launches in RPBE start each run, seed its spins, and print the charges of r²SCAN+rVV10's orbitals, which they then hold still. Their energies and forces, of which VASP can warn, aren't used. HSE06's exact exchange is on VASP's coarser grid (PRECFOCK = Fast), which by an estimate puts about 1% of such cases off by 0.02 to 0.05 eV, or over 10% of a small value.", "search": "Paths were searched with the potential PET-MAD (PET-MAD-S 1.6, learned from r²SCAN without spin), with D3(BJ) added. From 1 choice of reacting atoms it relaxed 179 poses with the bonds half made, tried to climb from 27 of them to saddles, and drove the bonds from 16 other starts, and found 25 paths, repeats included. 3 of the lowest paths were then tried in DFT. The record gives one that runs downhill from the gas if there is one, and otherwise the lowest, preferring those without side reactions. Each saddle has a negative curvature in DFT, and was followed down on both sides. A lower path, or another reaction altogether, may exist. Any barrier between the gas and the path's start wasn't searched for in DFT. Beside those counts, a second search from 40 new starts, with another learned potential, offered DFT no further path. The lowest product was also sought by a second search, from new starts.", "clusters": "A value “on a cluster” is the slab's in HSE06-D3(BJ), plus the named method's less HSE06-D3(BJ)'s on H10BrN3OSi2, which is cut from each structure around the reacting atoms, with H on its 7 cut bonds. A gas is its own cluster. Those runs are PySCF's, all-electron and scalar-relativistic (X2C), with density fitting and no counterpoise correction. The functionals are in x2c-TZVPPall with added diffuse functions, and the VV10 and rVV10 terms are evaluated on densities that were converged without them. CCSD(T) is on restricted Hartree–Fock orbitals in x2c-TZVPPall, with a frozen core, and without the empty natural orbitals that MP2 and HSE06 hardly fill. MP2 adds those orbitals and the step to x2c-QZVPPall with diffuse functions, without extrapolating. Whatever the cluster leaves out, such as most of a molecule's binding by dispersion, stays the hybrid's. As a test of the cut, the change from r²SCAN+rVV10 to HSE06-D3(BJ) in the reaction energy differs by 0.01 eV between cluster and slab, or 1% of that value. In six steps of deposition, ωB97M-V's values on a cluster lay a mean 0.07 eV (6%) from its values on the whole slab in our DFT code, mostly binding more, and 0.19 eV (25%) for one adsorption.", "zero_point_terms": "They are harmonic, from the vibrations of 10 atoms at and around the reacting bonds, with all the others held. DFT's are from central differences of 0.03 Å, which soften the turning of an X–H, so that a free H₂'s or HF's reads up to about 200i cm⁻¹. "}, "known_errors": ["Where 17 saddles from the same search were set against experiments, mostly for small molecules on silicon and metals, r²SCAN+rVV10's energy from the gas was off by 0.38 eV on average (70% of their mean size), and too low in 16. Against seven measured activation energies of eliminations from silanes, halodisilanes and germanes in the gas, r²SCAN+rVV10 with zero-point terms was off by 0.18 eV on average (8%), and missed our mark on the changes between like reactions (0.28 eV off, or about 100% of their mean size). On those molecules ωB97M-V (7%) and CCSD(T) (5%) met our marks. The highest step of one atom's removal didn't predict the measured activation energies of eight whole etches of Si and SiO₂, and missed our mark. Three of those, all by halogens or their atoms, had a stage for which no path to a stable product was found, and the other five were off by 0.8 eV on average (about 80%). These checks, and any counts of repeated searches, are from calculations in our DFT code, another code. The quickest 26 of 28 steps that were searched afresh in both codes had the same sort of outcome, though in one a search found only a part of the path. Their r²SCAN+rVV10 barriers and other energies differed by a mean 0.018 eV (under 2%), and by at most 0.05 eV but for two reaction energies (0.13 and 0.28 eV), whose searches probably found different products. The other 2 weren't compared.", "In a random 44 steps with a whole barrier, a harder search from another seed moved that by a mean 0.04 eV (3%), and lowered no highest saddle by over 0.05 eV, but in two it found only a barrier 0.3 or 0.5 eV (5 or 48%) higher. Of eight with a partial or stray path, it lowered one by 1.05 eV (75% of those barriers' mean). Of 11 with no barrier, it gave a saddle in one. ", "Energies are electronic ones, extrapolated to no smearing, with no zero-point, thermal or entropy terms and no spin–orbit coupling. They hold for this slab and coverage, and the slab's size wasn't varied for this case."], "doubts": ["The crystal's own narrow channels run straight through the slab, to its held back.", "Some of these results are doubtful; see the notes after them."], "reacting_bonds": {"mechanism_searched": "The reacting Si atom gains OH, and its N gains H. The learned potential found no product in which those two stay apart, so they may keep a dative bond (···).", "site_and_mechanism": "directly", "bonds_to_form": ["Si85–O158", "N99–H159"], "bonds_to_break": ["O158–H159"], "bonds_free_to_break_or_stay": ["Si85–N99"]}, "outcome": "One saddle was found on the path. The reacting atom loses a halogen on the way, so the path doesn't end in the named product.", "values": [{"quantity": "barrier, on a path to another product", "definition": "The energy of the saddle less that of the adsorbed complex. The path itself starts 0.27 eV above the latter, and no barrier between those two was calculated.", "eV": {"r²SCAN+rVV10": 2.05, "CCSD(T) on a cluster": 2.28, "HSE06-D3(BJ)": 2.12, "rev-vdW-DF2": 1.94, "RPBE": 2.28, "ωB97M-V on a cluster": 2.19}, "agreement": "The slab's 3 methods with dispersion span 0.18 eV, or 9% of r²SCAN+rVV10's value.", "zero_point_term_to_add_eV": {"r²SCAN+rVV10": -0.09}}, {"quantity": "saddle's energy from the gas, on a path to another product", "definition": "The energy of the saddle less that of the reactants apart. It's negative where the saddle lies below the gas's level.", "eV": {"r²SCAN+rVV10": 1.5, "CCSD(T) on a cluster": 1.82, "HSE06-D3(BJ)": 1.64, "rev-vdW-DF2": 1.48, "RPBE": 2.23, "ωB97M-V on a cluster": 1.72}, "agreement": "The slab's 3 methods with dispersion agree on the sign, and span 0.16 eV, or 11% of r²SCAN+rVV10's value. RPBE, without dispersion, has the same sign as r²SCAN+rVV10.", "zero_point_term_to_add_eV": {"r²SCAN+rVV10": 0.01}}, {"quantity": "reverse barrier, with further reactions", "definition": "The energy of the saddle less that of the path's end. It isn't that of the equation as written, since other bonds have changed too (in the path's end, Si85–Br157 parted).", "eV": {"r²SCAN+rVV10": 2.68, "CCSD(T) on a cluster": 2.83, "HSE06-D3(BJ)": 2.73, "rev-vdW-DF2": 2.53, "RPBE": 2.96, "ωB97M-V on a cluster": 2.79}, "agreement": "The slab's 3 methods with dispersion span 0.20 eV, or 7% of r²SCAN+rVV10's value.", "zero_point_term_to_add_eV": {"r²SCAN+rVV10": -0.1}}, {"quantity": "adsorption energy", "definition": "The energy of the adsorbed complex less that of the reactants apart. It's negative where the gas binds, before it reacts. Only places near the reacting sites were searched.", "eV": {"r²SCAN+rVV10": -0.55, "CCSD(T) on a cluster": -0.46, "HSE06-D3(BJ)": -0.48, "rev-vdW-DF2": -0.46, "RPBE": -0.05, "ωB97M-V on a cluster": -0.47}, "agreement": "The slab's 3 methods with dispersion agree on the sign, and span 0.09 eV, or 16% of r²SCAN+rVV10's value. RPBE, without dispersion, has the same sign as r²SCAN+rVV10.", "zero_point_term_to_add_eV": {"r²SCAN+rVV10": 0.1}}, {"quantity": "reaction energy, with further reactions", "definition": "The energy of the path's end less that of the reactants apart. It's negative where the step releases energy. The product is the minimum in which this path ends, and may not be the lowest. It isn't that of the equation as written, since other bonds have changed too (in the path's end, Si85–Br157 parted).", "eV": {"r²SCAN+rVV10": -1.19, "CCSD(T) on a cluster": -1.02, "HSE06-D3(BJ)": -1.09, "rev-vdW-DF2": -1.05, "RPBE": -0.72, "ωB97M-V on a cluster": -1.07}, "agreement": "The slab's 3 methods with dispersion agree on the sign, and span 0.14 eV, or 12% of r²SCAN+rVV10's value. RPBE, without dispersion, has the same sign as r²SCAN+rVV10.", "zero_point_term_to_add_eV": {"r²SCAN+rVV10": 0.11}}], "states": {"about": "All of these are r²SCAN+rVV10's, unless a key names another method. An atom's number is its place in the cell, and a bonded neighbour is any atom within about 1.3 times the sum of the covalent radii, which at a saddle can be a mere contact. Energies count from the surface before the step, with any arriving gas far away. An imaginary wavenumber is from DFT's curvature along a direction that the optimiser's model gave, so its size is roughly a lower limit. Stiff vibrations are the harmonic ones above 1300 cm⁻¹, of the atoms around the reacting bonds alone. A slab's gap and edges are those of the whole thin slab at its k-points, surface states and underside included, so they aren't the material's own. Where a molecule has no bound empty level, its LUMO is a state of its box. The dipole is the whole cell's, and is positive where its positive end is on top. Bader's charges are from VASP's smooth valence density, in basins that critic2 found, and in tests lay up to 0.23 e from those of our DFT code (about 6% of Si's, and 10% of H's). ", "in_order": [{"state": "the surface before the step", "is": "a minimum", "lengths_Å": {"Si85–N99": 1.69}, "stiff_vibrations_per_cm": [3391], "bonded_neighbours_Å": {"Si85": "N99 1.69, N94 1.71, N79 1.72, Br157 2.29", "N99": "H132 1.02, Si85 1.69, Si72 1.71"}, "bader_charges_e": {"Si85": 3.0, "N99": -2.02}, "gap_eV": {"r²SCAN+rVV10": 3.93, "HSE06-D3(BJ)": 4.42}, "band_edges_from_the_vacuum_eV": {"r²SCAN+rVV10": {"highest_filled": -4.57, "lowest_empty": -0.64}, "HSE06-D3(BJ)": {"highest_filled": -5.16, "lowest_empty": -0.74}}, "dipole_e_Å": 0.48, "angles_deg": {"Si85–N99–Si72": 127}}, {"state": "the arriving gas", "is": "a molecule of H₂O", "lengths_Å": {"O158–H159": 0.96}, "stiff_vibrations_per_cm": [1629, 3778, 3882], "bonded_neighbours_Å": {"O158": "H159 0.96, H160 0.96", "H159": "O158 0.96"}, "bader_charges_e": {"O158": -1.25, "H159": 0.62}, "homo_lumo_gap_eV": {"r²SCAN+rVV10": 7.19, "HSE06-D3(BJ)": 7.95}}, {"state": "the adsorbed complex", "is": "a minimum off the path, the lowest that was found with the gas whole, which may lie at another site", "energy_eV": -0.55, "lengths_Å": {"O158–H159": 0.98, "H160–N134": 1.88, "H159–N148": 1.94}, "stiff_vibrations_per_cm": [1680, 3364, 3424, 3514], "bonded_neighbours_Å": {"N134": "H138 1.02, H136 1.02, Si87 1.75", "N148": "H154 1.02, H151 1.02, Si91 1.75", "O158": "H159 0.98, H160 0.98", "H159": "O158 0.98", "H160": "O158 0.98"}, "bader_charges_e": {"N134": -1.61, "N148": -1.64, "O158": -1.35, "H159": 0.64, "H160": 0.64, "sum over the atoms from the gas": -0.07}, "gap_eV": {"r²SCAN+rVV10": 4.07, "HSE06-D3(BJ)": 4.61}, "dipole_e_Å": 0.2}, {"state": "the path's start", "is": "a minimum", "energy_eV": -0.28, "lengths_Å": {"Si85–O158": 5.02, "N99–H159": 3.97, "O158–H159": 0.97, "Si85–N99": 1.69}}, {"state": "the saddle", "is": "a saddle", "energy_eV": 1.5, "lengths_Å": {"Si85–O158": 1.97, "N99–H159": 1.3, "O158–H159": 1.16, "Si85–N99": 1.79}, "angles_deg": {"H159–O158–Si85": 73, "N99–Si85–O158": 73, "O158–H159–N99": 131, "Si85–N99–H159": 78}, "imaginary_wavenumber_per_cm": 1017, "stiff_vibrations_per_cm": [1381, 1958, 3249, 3749], "bonded_neighbours_Å": {"Si85": "N79 1.74, N94 1.76, N99 1.79, O158 1.97, Br157 2.47", "N99": "H132 1.03, H159 1.30, Si72 1.74, Si85 1.79", "O158": "H160 0.96, H159 1.16, Si85 1.97", "H159": "O158 1.16, N99 1.30"}, "bader_charges_e": {"Si85": 2.97, "N99": -1.94, "O158": -1.37, "H159": 0.58, "sum over the atoms from the gas": -0.15}, "gap_eV": {"r²SCAN+rVV10": 3.85, "HSE06-D3(BJ)": 4.36}, "dipole_e_Å": 0.46}, {"state": "the path's end", "is": "a minimum", "energy_eV": -1.19, "lengths_Å": {"Si85–O158": 1.61, "N99–H159": 1.07, "O158–H159": 2.65, "Si85–N99": 1.81}, "stiff_vibrations_per_cm": [1619, 2668, 2885, 3003], "bonded_neighbours_Å": {"Si85": "O158 1.61, N94 1.70, N79 1.72, N99 1.81", "N99": "H132 1.04, H159 1.07, Si72 1.80, Si85 1.81", "O158": "H160 1.01, Si85 1.61", "H159": "N99 1.07"}, "bader_charges_e": {"Si85": 3.12, "N99": -1.87, "O158": -1.53, "H159": 0.53, "sum over the atoms from the gas": -0.34}, "gap_eV": {"r²SCAN+rVV10": 4.31, "HSE06-D3(BJ)": 4.78}, "dipole_e_Å": -0.53, "other_bonds_since_the_reactants": "Si85–Br157 parted"}]}, "structures": {"about": "Positions in Å of the reacting groups and the atoms that hold them, with the vacuum along +z. The minima and saddles are r²SCAN+rVV10's. The slab is periodic in its plane, so two bonded atoms may be printed a cell apart.", "the path's start": "Si72 -1.17 2.41 11.55; N79 1.96 1.38 11.56; Si85 1.52 2.26 12.97; N94 2.20 3.81 13.14; N99 -0.16 2.43 12.94; H132 -0.50 3.11 13.62; Br157 2.03 1.31 15.01; O158 -0.54 -0.34 16.73; H159 0.09 0.04 16.10; H160 -0.09 -0.27 17.57", "the saddle": "Si72 -1.21 2.44 11.53; N79 1.95 1.36 11.58; Si85 1.48 2.11 13.08; N94 2.15 3.73 13.10; N99 -0.26 2.57 12.98; H132 -0.51 3.38 13.55; Br157 2.48 1.64 15.29; O158 0.43 0.53 13.63; H159 -0.31 1.43 13.60; H160 0.73 0.05 14.41", "the path's end": "Si72 -1.20 2.43 11.51; N79 1.95 1.38 11.55; Si85 1.62 2.21 13.01; N94 2.18 3.81 13.12; N99 -0.18 2.43 12.99; H132 -0.37 3.32 13.52; Br157 4.00 2.14 16.37; O158 1.86 1.31 14.33; H159 -0.67 1.73 13.63; H160 2.51 1.62 15.04"}, "notes_on_the_results": {"doubts": ["By the path's end, Si85–Br157 parted too. The equation doesn't show that, and the energies include it.", "Another proposed path, which might be lower, came to nothing in DFT. It reacted in another way first."]}, "run_times": ["search for the lowest product with the learned potential PET-MAD and D3(BJ), 2 runs (160 atoms): 429 to 958 s each on 16 vCPUs (AMD EPYC).", "search for the step's paths with the learned potential PET-MAD and D3(BJ) (160 atoms): 4,423 s on 16 vCPUs (AMD EPYC).", "starts for a second search with the learned potential PET-MAD and D3(BJ) (160 atoms): 664 s on 8 vCPUs (AMD EPYC).", "searches for saddles and their ends with a learned potential, and not DFT (160 atoms): 116 s on one shared H100.", "first guesses at the step's saddles with the learned potential PET-MAD and D3(BJ) (160 atoms): 855 s on 16 vCPUs (AMD EPYC).", "relaxations with a learned potential, and not DFT (160 atoms): 52 s on one shared H100.", "single points of a molecule or a capped cluster in HSE06-D3(BJ), ωB97M-V, r²SCAN+rVV10, in a triple-zeta basis, in PySCF, 5 runs (3 to 17 atoms): 12 to 120 s each on 8 vCPUs (AMD EPYC).", "CCSD(T) of a molecule or a capped cluster in a triple-zeta basis, with MP2 in a quadruple-zeta one, in PySCF, 4 runs (14 to 17 atoms): 271 to 379 s each on 16 vCPUs (AMD EPYC, Intel Xeon).", "CCSD(T) of a molecule or a capped cluster in a triple-zeta basis, with MP2 in a quadruple-zeta one, in PySCF (3 atoms): 6 s on 8 vCPUs (AMD EPYC)."]}